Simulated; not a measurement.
{"formula": "Ni2Ge(BO3)2", "space_group": "R-3", "property": "surface energy and band edges", "of": {"face": "(0 0 0 1)", "termination": "half a plane of Ge, with BO3 at 1.63 Å beneath it as cut"}, "method": {"name": "r²SCAN+U+rVV10 (U = 2.4 eV on Ni) on a slab, with HSE06 for the band edges that are marked so", "program": "dft", "known_error": "Magnets with a gap are untested, and on ten faces of other crystals ionisation energies were on average 0.8 eV too low in r²SCAN and 0.4 eV off in HSE06, and up to 1.7 and 1.1 too low. No slab in those tests had a U."}, "notes": ["The slab was started in the crystal's magnetic order, and no other was tried at the face.", "The band edges are the crystal's own, and leave out the face's states in the gap.", "The moments are sizes, for each element's outermost atoms, however deep those lie. Each is within a sphere whose radius is about 0.4 of its atom's shortest bond, so a change in that bond at the face changes the value by that alone.", "The cut leaves half of one plane on each side, and a face that ends in a whole plane can have very different values.", "The cut breaks 15.5 Ge–O (2.32 Å) bonds per nm², for the two new faces together.", "With a U, the d or f electrons at a face may have several states, and no other was sought.", "The slab is bare and stoichiometric. A learned potential (PET-OMat) chose its cut and starting positions, from which r²SCAN+U+rVV10 relaxed it, with its middle held. A reconstruction may have been missed.", "The remaining notes are on the crystal's structure and ground state.", "In our tests on oxides of divalent Mn or Ni, the gap in r²SCAN with a U was mostly too narrow, by up to 1.8 eV.", "r²SCAN+U+rVV10 can choose the wrong magnetic order, or give one to a crystal that really has none."], "caution": "The crystal's structure or ground state is in some doubt; see the notes after the results.", "structure": {"cell": {"a": 4.733, "c": 17.19}, "sites": [["Ni", "6c", 0, 0, 0.1744], ["Ge", "3a", 0, 0, 0], ["B", "6c", 0, 0, 0.4272], ["O", "18f", 0.0104, 0.2978, 0.5714]], "relaxed_in": "r²SCAN+U+rVV10 (U = 2.4 eV on Ni)", "starting_structure": "a calculated one from the Alexandria database", "slab": {"atoms": 66, "thickness_A": 17.2, "surface_cell": {"a": 4.73, "b": 8.2, "gamma": 90.0}}}, "values": {"surface_energy_J_per_m2": 0.13, "ionisation_energy_eV": 5.66, "electron_affinity_eV": 2.69, "ionisation_energy_hse06_eV": 6.11, "electron_affinity_hse06_eV": 2.11, "gap_at_face_eV": 2.48, "empty_surface_states_below_conduction_bottom_eV": 0.5, "tensile_surface_stress_averaged_over_directions_N_per_m": 0.7, "outer_atoms_move_out_from_slab_middle_A": {"Ge": -0.38}, "moment_within_spheres_of_topmost_atoms_μB": {"Ni": 1.68}, "their_moment_within_spheres_in_the_crystal_μB": {"Ni": 1.69}}, "ground_state": {"method": "r²SCAN+U+rVV10", "program": "dft", "energy_above_hull_meV_per_atom": 237, "magnetic_order": "antiferromagnetic"}, "notes_on_the_results": {"notes": ["The remaining notes are on the crystal's structure and ground state.", "The crystal's relaxation began in space group P-3 with 11 atoms in the primitive cell, and didn't keep that symmetry.", "The lowest calculated mixture of competing phases rests on the fitted energy of Ni, with which that metal's compounds are usually off by 0.1 eV for each of its atoms, and seldom by over 0.3. Alloys and other metal-rich compounds of Ni are left out in r²SCAN+U+rVV10, and one of them might lower the mixture."]}, "run_times": {"this_property": ["The learned potential PET-OMat, first guess at the structure, which DFT may not use (22 atoms): 9 s on 4 vCPUs (AMD EPYC).", "The learned potential PET-OMat, screening and relaxations of candidate slabs, 3 runs: from 2.0 min (at most 96 atoms, 1 face) to 8.9 min (at most 96 atoms, 9 faces) on 16 vCPUs (AMD EPYC), summing to 17 min.", "r²SCAN+U+rVV10 relaxation in a fixed cell, 4 runs (spin-polarised, cell with vacuum): from 31 s (44 atoms, 8 k-points, 6 steps) to 4.1 min (132 atoms, 4 k-points, 10 steps) on 16 vCPUs, summing to 8.7 min.", "r²SCAN+U+rVV10 single point, 8 runs (spin-polarised): from 19 s (22 atoms, 90 k-points) to 4.0 min (132 atoms, 9 k-points, cell with vacuum) on 16 vCPUs, summing to 10 min.", "r²SCAN+U+rVV10 single point with band energies, 2 runs (spin-polarised, cell with vacuum): 5.5 min (66 atoms, 15 k-points, bands at 29 k-points) and 7.9 min (132 atoms, 9 k-points, bands at 14 k-points) on 16 vCPUs (Intel Xeon).", "r²SCAN+U+rVV10 single point with band energies (11 atoms, 80 k-points, bands at 1 k-point, spin-polarised): 12 s on 4 vCPUs (AMD EPYC).", "HSE06 single point with band energies (11 atoms, 80 k-points, bands at 9 k-points, spin-polarised): 51 s on 16 vCPUs (Intel Xeon).", "HSE06 single point, 2 runs (spin-polarised, cell with vacuum): 2.4 min (44 atoms, 6 k-points) and 7.2 min (88 atoms, 4 k-points) on 16 vCPUs (Intel Xeon).", "Together these used 16 vCPU-hours.", "These runs were for 2 cuts of its faces together."]}}